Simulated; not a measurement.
{"step": "cyclo[CH2CH2CH2CH2CH2CH2CH2CH2]* → cyclo[CH2CH2CH2CH2CH2CH2CH2CH]* + H*", "face": "IrSi(011)", "about": "Part of a network of reactions for the thermal atomic layer deposition of IrSi on itself. The slab was cut from the crystal at rev-vdW-DF2's lattice (a = 5.556, b = 3.295, c = 6.265 Å), and is 7.4 Å thick, with its lowest 50% of atoms held and Si outermost. In rev-vdW-DF2 it had the lowest surface energy, by only 1 to 3%, of 38 endings of 9 low-index faces that aren't polar, each in its smallest cell, at chemical potentials midway between those of the film's equilibria with its two neighbouring solids. In rev-vdW-DF2's tests of this slab with Cl, CO and an adatom, a finer k-mesh than the energies' moved an energy of adsorption by up to 0.03 eV (1.6%), and more held layers by 0.07 eV (4.1%), where the percentages are of those energies' mean size.", "method": "Plane-wave PAW DFT in our DFT code. rev-vdW-DF2 made the structures and vibrations, from starts that learned potentials proposed, and r²SCAN+rVV10, optB88-vdW and RPBE are single points on those structures. optB88-vdW is close kin to rev-vdW-DF2, so their agreement shows little, and RPBE has no dispersion, so it binds large fragments too weakly. A star marks what is adsorbed. Each fragment is alone in its cell on a clean face, where a film that grows is crowded and rough. Energies are electronic, with no zero-point energy unless they say so. The slab is Ir48Si48, with its lowest 48 atoms held, in a cell of 1.57 nm² by 27.5 Å, with a dipole correction. Its k-mesh is 2×2 shifted for structures and 2×2 shifted for energies, which are extrapolated from a Gaussian smearing of 0.2 eV. Each energy had a search for lower electronic states. rev-vdW-DF2's also tested for a magnet, and the other methods have spin only where it found one. Wavenumbers are with the slab held still, so by the reduced mass the stretch of a bond to one of its atoms is too low, by up to about half where that atom is much the lighter. Reactants and products are each at their lowest found, and apart, from runs that aren't among those timed here. Free molecules and solids were relaxed in rev-vdW-DF2 too, in cells and meshes of their own, and each method has one cutoff for them and the slab. Atoms count as bonded within 1.22 times the sum of their covalent radii plus 0.1 Å, and hollows of different stacking aren't told apart.", "search": "The learned potential PET-MAD began 18 scans and 40 guesses with the bonds half made, and refined the lowest, which it also tried at 24 other places. Another learned potential climbed from 32 copies of the lowest tops. DFT tried 4 of the lowest paths, and a lower one may exist. Moves between sites and conformers are taken to be faster than the step. One calculator jumped between all these structures, which is the likely cause of any warning on its trajectory's energy.", "known_errors": ["Against 15 barriers of small molecules on Ru, Rh, Ir and NiAl, derived from measurements (three are those of functionals that match molecular beams, one of them RPBE), the mean absolute error was 0.41 eV (46% of the mean size) in rev-vdW-DF2, 0.50 (55%) in r²SCAN+rVV10, 0.35 (39%) in optB88-vdW and 0.16 (18%) in RPBE. On average rev-vdW-DF2 put the 7 from the gas 0.56 eV (77%) too low, the 5 splittings on the surface 0.29 eV (31%) too low and the 3 recombinations 0.28 eV (22%) too high. In rev-vdW-DF2, 29 differences between them of over 0.2 eV (0.87 on average) were 58% off, and 86% had the right sign. So rev-vdW-DF2 missed our pass mark (0.2 eV and 25%, with differences under 50% off and 85% right in sign). RPBE met it. Trends between faces are barely tested. No measured case had a halogen, a precursor or a large ligand, or was on Mo or a silicide.", "A random 162 steps were searched again on PET-MAD alone, about three times as hard and from another seed. In rev-vdW-DF2 its top was over 0.1 eV lower (about 14% of a typical barrier) in 24, and that much higher in 11. Only 10 of the lower ones were converged saddles that lead to the products, and those were at most 0.5 eV lower.", "As a test of the program alone, VASP made r²SCAN+rVV10 single points on the same structures for 1099 steps of smaller fragments without spin. Its barriers differed from our DFT code's by a mean 0.004 eV (0.6% of their mean size), and by at most 0.03."], "outcome": "The top is a saddle that was converged on DFT's forces, with a negative curvature along its mode. DFT relaxations from its two sides gave the structures before and after it. Those could stop at 0.05 eV/Å, so either may be a shelf and no true minimum.", "top_above_the_reactants_eV": {"rev-vdW-DF2": 1.01, "r²SCAN+rVV10": 0.92, "optB88-vdW": 1.18, "RPBE": 1.03, "range": "0.26 eV, 25% of their mean size (0.26 eV without RPBE)"}, "top_above_the_free_molecule_eV": {"rev-vdW-DF2": 0.38, "r²SCAN+rVV10": 0.18, "optB88-vdW": 0.41, "RPBE": 1.42, "range": "1.24 eV, 208% of their mean size (0.23 eV without RPBE)", "signs": "agree"}, "reaction_energy_eV": {"rev-vdW-DF2": -0.39, "r²SCAN+rVV10": -0.62, "optB88-vdW": -0.25, "RPBE": -0.2, "range": "0.42 eV, 115% of their mean size (0.37 eV without RPBE)", "signs": "agree"}, "rates": {"about": "By transition-state theory, at kT/h over the highest in free energy of the top and the two sides, with no tunnelling, diffusion or count of equivalent paths. Where two fragments meet, a constant is per site, and is to be multiplied by both coverages. The adsorbate's atoms vibrate harmonically on a rigid slab, with imaginary modes and those under 50 cm⁻¹ raised to that, which understates the entropy of what is loosely bound.", "°C": [200, 300, 400], "forward": {"rev-vdW-DF2_zero_point_change_to_the_top_eV": -0.13, "rev-vdW-DF2_prefactor_over_the_top_at_300_°C_per_s": "1.0e+12", "log10_rate_constant_per_s": {"rev-vdW-DF2": [2.5, 4.2, 5.4], "r²SCAN+rVV10": [3.5, 5.0, 6.1], "optB88-vdW": [0.8, 2.8, 4.2], "RPBE": [2.3, 4.0, 5.3], "range": [2.7, 2.2, 1.9], "range_without_RPBE": [2.7, 2.2, 1.9]}}, "backward": {"rev-vdW-DF2_zero_point_change_to_the_top_eV": -0.03, "rev-vdW-DF2_prefactor_over_the_top_at_300_°C_per_s": "1.9e+13", "log10_rate_constant_per_s": {"rev-vdW-DF2": [-1.4, 1.2, 3.0], "r²SCAN+rVV10": [-2.9, 0.0, 2.0], "optB88-vdW": [-1.7, 0.9, 2.8], "RPBE": [0.3, 2.6, 4.2], "range": [3.2, 2.6, 2.2], "range_without_RPBE": [1.5, 1.2, 1.0]}}, "from_the_gas": {"about": "Of an ideal gas that is trapped at every collision, and then either leaves or takes this step, on 15 sites a nm².", "collisions_per_site_and_s_at_10_Pa": [7600.0, 6900.0, 6400.0], "log10_chance_per_collision": {"rev-vdW-DF2": [-7.5, -6.8, -6.4], "r²SCAN+rVV10": [-5.4, -5.1, -4.9], "optB88-vdW": [-7.8, -7.1, -6.6], "RPBE": [-18.6, -16.0, -14.2], "range": [13.2, 10.9, 9.3], "range_without_RPBE": [2.4, 2.0, 1.7]}}}, "in_rev-vdW-DF2": {"apart": {"cyclo[CH2CH2CH2CH2CH2CH2CH2CH2]*": "no bond to the slab", "cyclo[CH2CH2CH2CH2CH2CH2CH2CH]*": "C to 1 Si", "H*": "H to 1 Ir"}, "along_the_path": {"before": {"eV_against_the_top_on_the_structures_mesh": -0.93, "parting_C7–H9_Å": 1.1, "bonded": "no bond to the slab"}, "top": {"eV_against_the_top_on_the_structures_mesh": 0.0, "parting_C7–H9_Å": 1.47, "bonded": "C to 1 Si; H to 1 Si"}, "after": {"eV_against_the_top_on_the_structures_mesh": -1.39, "parting_C7–H9_Å": 2.83, "bonded": "C to 1 Si; H to 1 Ir"}}, "at_the_top": {"bonds_to_the_slab_Å": {"C7–Si(s)": [2.17], "H9–Si(s)": [1.7]}, "own_bonds_Å": {"C1–C4": 1.53, "C4–C7": 1.53, "C7–C10": 1.53, "C10–C13": 1.53, "C13–C16": 1.53, "C16–C19": 1.54, "C1–C22": 1.54, "C19–C22": 1.54}, "bader_charge_e": -0.27, "bader_charges_e": {"C1": 0.05, "C4": 0.03, "C7": -0.38, "C10": 0.04, "C13": 0.05, "C16": 0.05, "C19": 0.04, "C22": 0.04}, "work_function_eV": {"clean": 4.95, "with_it": 4.42}, "largest_move_of_a_slab_atom_Å": 0.09, "wavenumbers_cm-1": "1231i 25 36 44 75 112 161 173 229 253 282 332 344 391 463 496 548 721 752 791 796 806 844 891 923 937 967 982 999 1051 1069 1081 1089 1100 1129 1177 1204 1208 1234 1256 1260 1278 1315 1317 1323 1330 1339 1348 1355 1413 1424 1428 1433 1433 1449 1454 1521 2871 2880 2888 2895 2914 2917 2924 2930 2938 2940 2944 2950 2957 2966 2969", "structure_Å": "C1 0.00 0.00 3.28; H2 -1.02 0.42 3.38; H3 -0.11 -0.90 2.65; C4 0.86 1.01 2.52; H5 0.97 1.95 3.10; H6 0.30 1.30 1.61; C7 2.25 0.49 2.13; H8 2.23 -0.61 2.20; H9 2.43 1.34 0.95; C10 3.45 1.01 2.92; H11 3.66 2.05 2.62; H12 4.34 0.42 2.65; C13 3.25 0.98 4.44; H14 2.40 1.63 4.71; H15 4.13 1.46 4.90; C16 3.07 -0.40 5.09; H17 3.96 -1.01 4.88; H18 3.06 -0.24 6.18; C19 1.81 -1.21 4.72; H20 1.96 -1.74 3.77; H21 1.73 -2.01 5.48; C22 0.48 -0.43 4.68; H23 -0.31 -1.06 5.11; H24 0.54 0.45 5.34; Si(s) 2.56 -0.10 0.07"}}, "notes": ["In RPBE the reactant lies above the free molecule at this structure, so that method's rates here mean little.", "No barrier was sought between the gas and its adsorbed state."], "run_times": ["a search for a fragment's poses with the learned potential PET-MAD (120 atoms): 1,083 s on 16 vCPUs (Intel Xeon).", "a search for a step's saddles with the learned potential PET-MAD (120 atoms): 1,580 s on 16 vCPUs (AMD EPYC).", "rev-vdW-DF2 search for a saddle and its ends in our DFT code, with the learned potential PET-MAD choosing the steps, 2 runs (120 atoms): 1,140 to 1,856 s each on 16 vCPUs (AMD EPYC, Intel Xeon).", "rev-vdW-DF2 relaxation of a slab in our DFT code (96 atoms): 55 s on 16 vCPUs (AMD EPYC).", "rev-vdW-DF2 single point on a slab in our DFT code, with a search for lower electronic states, 3 runs (96 to 120 atoms): 26 to 372 s each on 16 vCPUs (AMD EPYC).", "r²SCAN+rVV10 single point on a slab in our DFT code, with a search for lower electronic states, 2 runs (96 to 120 atoms): 161 to 177 s each on 16 vCPUs (AMD EPYC).", "optB88-vdW single point on a slab in our DFT code, with a search for lower electronic states, 2 runs (96 to 120 atoms): 31 to 92 s each on 16 vCPUs (AMD EPYC).", "RPBE single point on a slab in our DFT code, with a search for lower electronic states, 2 runs (96 to 120 atoms): 26 to 161 s each on 16 vCPUs (AMD EPYC, Intel Xeon).", "searches for saddles and their ends with a learned potential, and not DFT (120 atoms): 24 s on one shared H100.", "rev-vdW-DF2 force constants of an adsorbate by finite differences in our DFT code, 4 runs (120 atoms): 856 to 2,750 s each on 16 vCPUs (AMD EPYC, Intel Xeon)."]}